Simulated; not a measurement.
{"formula": "CoNi2", "space_group": "C2/m", "property": "orbital make-up of the electronic states", "method": {"name": "r²SCAN, with Löwdin's projections of the states", "program": "our DFT code", "known_error": "In our tests on 61 crystals, our DFT code and VASP agreed within 0.05 eV on a centre and 1 point on a share nine times in ten, but another choice of orbitals often changes a share by 10 to 60% of itself, and typically moves a centre by 0.1 eV, or by 0.3 for an early metal's d and 0.7 for a metal's p."}, "notes": ["Our DFT code projects the states on free atoms' orbitals, made orthogonal by Löwdin's method, and our own script averages over energy, so counts and shares are approximate.", "A shell's centre is the mean energy of the middle 80% of its filled states, over all its element's atoms, and its marks are the means around their 10% and 90% points. Its count includes its share of the bonds, so a formally empty shell has one too.", "Energies are from the Fermi level, and states are counted down to −12 eV. A shell may have gaps between its marks, so its centre is a mean and needn't be a level. Weight in a distant band can pull a mark far out, and the centre too.", "Densities of states are of both spins, and are converged to about 5%, except beside narrow peaks and in dips. Those at the Fermi level are averaged over about 0.1 eV, so beside a steep edge they take in its tail.", "The rest of the states lies in shells that aren't named, such as most elements' outer s, or in no orbital, as between the atoms. Most metals' empty p shells aren't projected on, so their neighbours' counts and shares take in part of that weight.", "The remaining notes are on the crystal's structure and ground state.", "r²SCAN puts the magnetic metals Cr, Fe and Co too low in energy beside many of their compounds, so one that has been made can seem unstable, most of all where that element is among its competing phases.", "r²SCAN can give a metal moments that are too large, or that the real one lacks, and can choose the wrong order."], "values": {"filled_shells": {"Co 3d": {"electrons_per_atom": 7.7, "centre_eV": -2.93, "lower_mark_eV": -5.0, "upper_mark_eV": -0.8}, "Ni 3d": {"electrons_per_atom": 8.8, "centre_eV": -2.37, "lower_mark_eV": -4.4, "upper_mark_eV": -0.8}}, "states_at_the_fermi_level_per_eV_per_atom": 0.82, "mean_states_per_eV_per_atom_in_ranges_from_the_fermi_level": {"−1.5 to 0 eV": 1.59, "−0.3 to 0 eV": 1.0, "0 to 0.3 eV": 0.8, "0 to 1.5 eV": 0.87}, "shares_at_the_fermi_level_percent": {"Ni 3d": 57, "Co 3d": 33, "the rest": 11}, "states_at_the_fermi_level_per_eV_per_atom_of_its_element": {"Co 3d": 0.8, "Ni 3d": 0.7}}, "structure": {"cell": {"a": 7.703, "b": 3.503, "c": 4.915, "beta": 107.06}, "sites": [["Co", "4i", 0.1688, 0, 0.0823], ["Ni", "4i", 0.1682, 0, 0.583], ["Ni", "4i", 0.499, 0, 0.2483]], "relaxed_in": "r²SCAN", "starting_structure": "a calculated one from the Alexandria database"}, "ground_state": {"method": "r²SCAN", "program": "our DFT code", "energy_above_hull_meV_per_atom": 15, "magnetic_order": "ferromagnetic"}, "notes_on_the_results": {"notes": ["Within 1.5 eV of the Fermi level the density of states, per eV and atom and averaged over about 0.1 eV, is highest (3.08) at −1.25 eV. Within 1.5 eV of the Fermi level it is lowest (0.32) at the upper end of that range.", "The remaining notes are on the crystal's structure and ground state.", "Another structure of this formula, one from Alexandria in space group Immm, lies 9 meV per atom below the crystal."]}, "run_times": {"this_property": ["Our DFT code, r²SCAN single point with density of states (6 atoms, 968 k-points, 6,174-point k-mesh for the density of states, spin-polarised): 90 s on 16 vCPUs (AMD EPYC)."]}}